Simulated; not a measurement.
{"formula": "BaGa2O4", "space_group": "Ama2", "property": "infrared spectrum", "method": {"name": "r²SCAN, from the harmonic vibrations at Γ and the Born charges", "program": "dft", "known_error": "In our tests of r²SCAN on 200 measured infrared and Raman lines of 41 crystals, half of the frequencies were within 1.6% and nine in ten within 7%, soft ones worst, but no intensity was compared with a measurement."}, "notes": ["By symmetry, the optical modes are 9A2, seen in Raman spectra alone; and 10A1 + 9B1 + 11B2, seen in both Raman and infrared spectra.", "Only a few kinds of bond are examined in naming a mode's motion, so it may also stretch others.", "The lines are at their harmonic, transverse frequencies. Stability away from Γ wasn't calculated. Intensities are areas, averaged over directions and for a mole of the formula as it's written. A relative one has the largest as 100, and is null where symmetry forbids the line. Brackets give the direction of the field that is absorbed. Only the main shares of the kinetic energy are given.", "The remaining notes are on the crystal's structure and ground state.", "The gap in r²SCAN is typically 20 to 30% too narrow, by our tests."], "caution": "Some of these results are doubtful; see the notes after them.", "structure": {"cell": {"a": 8.887, "b": 9.323, "c": 5.334}, "sites": [["Ba", "4b", 0.25, 0.0035, 0], ["Ga", "8c", 0.053, 0.3276, 0.0229], ["O", "4a", 0, 0, 0.6642], ["O", "4b", 0.25, 0.3007, 0.1188], ["O", "8c", 0.0398, 0.3248, 0.6795]], "relaxed_in": "r²SCAN", "starting_structure": "a calculated one from the Open Quantum Materials Database"}, "values": {"infrared_active_lines": 30, "strongest_line_cm-1": 681, "its_intensity_km_per_mol": 457, "total_intensity_km_per_mol": 3905, "highest_polar_longitudinal_frequency_cm-1": 812, "lines": [{"frequency_cm-1": 32, "symmetry": "B1 (∥ a)", "relative_intensity": 6, "raman_active": true, "kinetic_energy": "O 52%, Ga 39%"}, {"frequency_cm-1": 56, "symmetry": "B2 (∥ b)", "relative_intensity": 0, "raman_active": true, "kinetic_energy": "O 95%"}, {"frequency_cm-1": 81, "symmetry": "B2 (∥ b)", "relative_intensity": 0, "raman_active": true, "kinetic_energy": "Ba 98%"}, {"frequency_cm-1": 96, "symmetry": "A1 (∥ c)", "relative_intensity": 0, "raman_active": true, "kinetic_energy": "Ba 98%"}, {"frequency_cm-1": 96, "symmetry": "A2", "relative_intensity": null, "raman_active": true, "kinetic_energy": "Ga 70%, O 29%"}, {"frequency_cm-1": 104, "symmetry": "A1 (∥ c)", "relative_intensity": 12, "raman_active": true, "kinetic_energy": "Ba 49%, O 25%, Ga 25%"}, {"frequency_cm-1": 110, "symmetry": "B1 (∥ a)", "relative_intensity": 19, "raman_active": true, "kinetic_energy": "Ba 50%, Ga 32%, O 19%"}, {"frequency_cm-1": 116, "symmetry": "A2", "relative_intensity": null, "raman_active": true, "kinetic_energy": "Ba 87%"}, {"frequency_cm-1": 125, "symmetry": "B2 (∥ b)", "relative_intensity": 21, "raman_active": true, "kinetic_energy": "Ba 45%, Ga 28%, O 27%"}, {"frequency_cm-1": 154, "symmetry": "A1 (∥ c)", "relative_intensity": 1, "raman_active": true, "kinetic_energy": "O 67%, Ga 22%"}, {"frequency_cm-1": 171, "symmetry": "B2 (∥ b)", "relative_intensity": 0, "raman_active": true, "kinetic_energy": "Ga 51%, O 37%"}, {"frequency_cm-1": 174, "symmetry": "A2", "relative_intensity": null, "raman_active": true, "kinetic_energy": "Ga 78%, O 18%"}, {"frequency_cm-1": 206, "symmetry": "B1 (∥ a)", "relative_intensity": 0, "raman_active": true, "kinetic_energy": "O 60%, Ga 40%"}, {"frequency_cm-1": 207, "symmetry": "A2", "relative_intensity": null, "raman_active": true, "kinetic_energy": "O 82%"}, {"frequency_cm-1": 221, "symmetry": "A1 (∥ c)", "relative_intensity": 14, "raman_active": true, "kinetic_energy": "O 63%, Ga 37%"}, {"frequency_cm-1": 245, "symmetry": "B2 (∥ b)", "relative_intensity": 3, "raman_active": true, "kinetic_energy": "Ga 73%, O 26%"}, {"frequency_cm-1": 254, "symmetry": "A2", "relative_intensity": null, "raman_active": true, "kinetic_energy": "Ga 77%, O 23%"}, {"frequency_cm-1": 261, "symmetry": "B1 (∥ a)", "relative_intensity": 52, "raman_active": true, "kinetic_energy": "O 62%, Ga 38%"}, {"frequency_cm-1": 262, "symmetry": "A1 (∥ c)", "relative_intensity": 5, "raman_active": true, "kinetic_energy": "Ga 53%, O 47%"}, {"frequency_cm-1": 269, "symmetry": "B1 (∥ a)", "relative_intensity": 41, "raman_active": true, "kinetic_energy": "Ga 67%, O 33%"}, {"frequency_cm-1": 283, "symmetry": "A1 (∥ c)", "relative_intensity": 0, "raman_active": true, "kinetic_energy": "O 69%, Ga 31%"}, {"frequency_cm-1": 292, "symmetry": "B2 (∥ b)", "relative_intensity": 71, "raman_active": true, "kinetic_energy": "O 85%"}, {"frequency_cm-1": 326, "symmetry": "B2 (∥ b)", "relative_intensity": 5, "raman_active": true, "kinetic_energy": "O 94%"}, {"frequency_cm-1": 370, "symmetry": "A1 (∥ c)", "relative_intensity": 27, "raman_active": true, "kinetic_energy": "O 63%, Ga 37%"}, {"frequency_cm-1": 402, "symmetry": "B2 (∥ b)", "relative_intensity": 12, "raman_active": true, "kinetic_energy": "O 51%, Ga 48%"}, {"frequency_cm-1": 420, "symmetry": "A2", "relative_intensity": null, "raman_active": true, "kinetic_energy": "O 84%, Ga 16%"}, {"frequency_cm-1": 432, "symmetry": "A1 (∥ c)", "relative_intensity": 36, "raman_active": true, "kinetic_energy": "O 75%, Ga 25%"}, {"frequency_cm-1": 476, "symmetry": "A2", "relative_intensity": null, "raman_active": true, "kinetic_energy": "O 75%, Ga 25%", "motion": "stretches Ga–O"}, {"frequency_cm-1": 488, "symmetry": "A1 (∥ c)", "relative_intensity": 77, "raman_active": true, "kinetic_energy": "O 82%, Ga 18%", "motion": "stretches Ga–O"}, {"frequency_cm-1": 507, "symmetry": "B1 (∥ a)", "relative_intensity": 36, "raman_active": true, "kinetic_energy": "O 75%, Ga 25%", "motion": "stretches Ga–O"}, {"frequency_cm-1": 530, "symmetry": "B2 (∥ b)", "relative_intensity": 70, "raman_active": true, "kinetic_energy": "O 78%, Ga 22%", "motion": "stretches Ga–O"}, {"frequency_cm-1": 676, "symmetry": "B1 (∥ a)", "relative_intensity": 85, "raman_active": true, "kinetic_energy": "O 93%", "motion": "stretches Ga–O"}, {"frequency_cm-1": 676, "symmetry": "A2", "relative_intensity": null, "raman_active": true, "kinetic_energy": "O 89%", "motion": "stretches Ga–O"}, {"frequency_cm-1": 681, "symmetry": "A1 (∥ c)", "relative_intensity": 100, "raman_active": true, "kinetic_energy": "O 89%", "motion": "stretches Ga–O"}, {"frequency_cm-1": 694, "symmetry": "B2 (∥ b)", "relative_intensity": 93, "raman_active": true, "kinetic_energy": "O 91%", "motion": "stretches Ga–O"}, {"frequency_cm-1": 705, "symmetry": "B1 (∥ a)", "relative_intensity": 39, "raman_active": true, "kinetic_energy": "O 90%", "motion": "stretches Ga–O"}, {"frequency_cm-1": 763, "symmetry": "B2 (∥ b)", "relative_intensity": 17, "raman_active": true, "kinetic_energy": "O 96%", "motion": "stretches Ga–O"}, {"frequency_cm-1": 798, "symmetry": "B1 (∥ a)", "relative_intensity": 14, "raman_active": true, "kinetic_energy": "O 98%", "motion": "stretches Ga–O"}, {"frequency_cm-1": 804, "symmetry": "A2", "relative_intensity": null, "raman_active": true, "kinetic_energy": "O 92%", "motion": "stretches Ga–O"}]}, "ground_state": {"method": "r²SCAN", "program": "dft", "energy_above_hull_meV_per_atom": 11, "magnetic_order": "none"}, "notes_on_the_results": {"notes": ["The second strongest line, at 694 cm⁻¹, is 93% as strong as the strongest, so a small error could make them change places.", "The Born charges, as means over directions and each element's atoms, are 2.65 for Ba, 2.69 for Ga and −2.01 for O. A line's dipole needn't follow from the mean Born charges, since their principal values run from −2.80 to −1.38 for O.", "The remaining notes are on the crystal's structure and ground state.", "The crystal lies 11 meV per atom above another structure of this formula, one built by analogy with a form of BaFe₂O₄, in space group Cmc2_1."]}, "run_times": {"this_property": ["r²SCAN DFPT Γ-point phonons, permittivity and Born charges with their ground state (14 atoms, 48 k-points, further k-points of its own for the field's response): 37 s on 16 vCPUs (AMD EPYC)."]}}